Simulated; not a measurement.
{"material": "amorphous TiO₂ on InP", "family": "amorphous insulators on silicon, germanium and other cubic channels", "design": {"channel": "InP", "host": "Ti", "guest": null, "share": 0.1, "nitrogen": 0}, "what": "one periodic stack of amorphous TiO₂ and InP(001), with two interfaces", "formula": "In48Ti48O108P40", "method": "A stack is periodic, with two abrupt interfaces on InP(001), and has no native oxide, interlayer, hydrogen or fixed charge. Both of the channel's faces end in In. The insulator has just enough extra anions to take the electrons of the faces' cut bonds. The insulator was melted and quenched between the faces by the learned potential PET-MAD, with every mass set to 25 u, under restraints that keep the channel whole, its back bonds free of anions, the anions apart and the film unpolarised. Then r²SCAN relaxed it for up to about eight steps at one k-point, with the channel's inner planes held, and lined up the two sides by the potentials at their atoms. The insulator's edges are medians over 6 cells of the glass alone, which PET-MAD quenched and r²SCAN relaxed. They are from PBE0 with 1/ε∞ of exact exchange, in one snapshot of PET-MAD's zero-point and 300 K vibrations. The channel's edges are HSE06's at r²SCAN's lattice, with the valence edge raised as spin–orbit coupling raises r²SCAN's. The code is our DFT code, but for the channel's lattice and spin–orbit shift and the glass's ε∞, which are VASP's.", "check_against_measurements": {"summary": "This method failed its check, against internal photoemission from one group on 12 channels and photoemission from seven groups on silicon. Between channels, a change in the insulator's conduction edge over the channel's valence edge was 0.68 eV off (root mean square), where 0.5 was allowed and predicting no change gives 0.70. A change of insulator was 0.69 eV off for electrons, against 0.64, and 0.87 for holes, against 0.92. Without silica, both were about twice as far off as predicting no change. Against internal photoemission, the conduction edges of insulators other than silica lay 0.5 eV too low on silicon, on average, and 0.5 eV too high on germanium. Barriers for holes were 0.7 eV too high on average, and Al₂O₃'s and HfO₂'s on silicon 0.9 to 2.3 eV too high. Nine of the alloy channels weren't compared, SiGe among them. The channel's gap, which the barrier for electrons subtracts, is unchecked, as are the density, the permittivity and the bonds.", "properties": {}}, "caveats": ["The potential feels no long-range field, and it sets where the ions near the interface end up, and so the interface's dipole. Melting eight pairs again in r²SCAN moved their mean barriers by up to 0.7 eV, and the standard errors leave that out.", "A stack has a gap if r²SCAN gives it over 0.3 eV at its one k-point. The others are averaged in, and the mean is unsound if they are the majority.", "By our own rule, a cell is partly crystallised if its cations' strongest Bragg peak is over half a perfect crystal's. Glassy ones have 0.15 to 0.4 of it, and some lie between.", "The hybrid's gaps of these glasses can miss those of real films by about 2 eV either way. Silica's is 9.9 eV against a measured 8.9 (Afanas'ev and Stesmans, 2000)."], "this_stack": {"electron_barrier_ev": 1.124, "hole_barrier_ev": 2.207, "r2scan_gap_at_one_k_point_ev": 1.705}, "mean_of_all_stacks": {"electron_barrier_ev": 1.277, "hole_barrier_ev": 2.055, "percent_with_a_gap": 100.0}, "partly_crystallised": false, "strongest_bragg_peak_of_the_cations": 0.21, "mean_atom_of_the_channel_faces": {"bonds_to_insulator_anions": 2.688, "bonds_to_insulator_cations": 0.312, "bonds_along_the_face": 0.0, "share_with_under_four_bonds": 0.0}, "largest_force_left_ev_angstrom": 0.066, "quench_ps": 14.4, "structure_from_learned_potential": {"lattice_angstrom": [[11.81, 0.0, 0.0], [0.0, 11.81, 0.0], [0.0, 0.0, 31.832]], "sites_fractional": [["In", 0.0355, 0.0168, 0.4597], ["In", 0.2417, 0.2753, 0.4687], ["In", 0.0133, 0.5023, 0.4759], ["In", 0.2575, 0.7678, 0.4722], ["In", 0.4824, 0.9894, 0.4579], ["In", 0.7754, 0.2669, 0.472], ["In", 0.491, 0.5023, 0.4531], ["In", 0.7383, 0.7555, 0.4639], ["P", 0.1183, 0.3856, 0.4177], ["P", 0.3708, 0.141, 0.4205], ["P", 0.1347, 0.8721, 0.4157], ["P", 0.3643, 0.6384, 0.4156], ["P", 0.6349, 0.3696, 0.4197], ["P", 0.8825, 0.1308, 0.4205], ["P", 0.6244, 0.8818, 0.4143], ["P", 0.8801, 0.6275, 0.4241], ["In", 0.0014, 0.2541, 0.3713], ["In", 0.2555, 0.0064, 0.3712], ["In", 0.9983, 0.7484, 0.3726], ["In", 0.2485, 0.5031, 0.3712], ["In", 0.5038, 0.2503, 0.3719], ["In", 0.7559, 0.0068, 0.3719], ["In", 0.5004, 0.7515, 0.3705], ["In", 0.7565, 0.5042, 0.3736], ["P", 0.125, 0.125, 0.3246], ["P", 0.375, 0.375, 0.3246], ["P", 0.125, 0.625, 0.3246], ["P", 0.375, 0.875, 0.3246], ["P", 0.625, 0.125, 0.3246], ["P", 0.875, 0.375, 0.3246], ["P", 0.625, 0.625, 0.3246], ["P", 0.875, 0.875, 0.3246], ["In", 0.0, 0.0, 0.2783], ["In", 0.25, 0.25, 0.2783], ["In", 0.0, 0.5, 0.2783], ["In", 0.25, 0.75, 0.2783], ["In", 0.5, 0.0, 0.2783], ["In", 0.75, 0.25, 0.2783], ["In", 0.5, 0.5, 0.2783], ["In", 0.75, 0.75, 0.2783], ["P", 0.125, 0.375, 0.2319], ["P", 0.375, 0.125, 0.2319], ["P", 0.125, 0.875, 0.2319], ["P", 0.375, 0.625, 0.2319], ["P", 0.625, 0.375, 0.2319], ["P", 0.875, 0.125, 0.2319], ["P", 0.625, 0.875, 0.2319], ["P", 0.875, 0.625, 0.2319], ["In", 0.0, 0.25, 0.1855], ["In", 0.25, 0.0, 0.1855], ["In", 0.0, 0.75, 0.1855], ["In", 0.25, 0.5, 0.1855], ["In", 0.5, 0.25, 0.1855], ["In", 0.75, 0.0, 0.1855], ["In", 0.5, 0.75, 0.1855], ["In", 0.75, 0.5, 0.1855], ["P", 0.125, 0.125, 0.1391], ["P", 0.375, 0.375, 0.1391], ["P", 0.125, 0.625, 0.1391], ["P", 0.375, 0.875, 0.1391], ["P", 0.625, 0.125, 0.1391], ["P", 0.875, 0.375, 0.1391], ["P", 0.625, 0.625, 0.1391], ["P", 0.875, 0.875, 0.1391], ["In", 0.9985, 0.0024, 0.0925], ["In", 0.255, 0.2451, 0.0933], ["In", 0.0064, 0.4917, 0.0945], ["In", 0.2536, 0.7466, 0.0924], ["In", 0.4971, 0.0039, 0.0909], ["In", 0.7546, 0.2433, 0.0913], ["In", 0.5013, 0.4985, 0.0909], ["In", 0.7507, 0.7473, 0.093], ["P", 0.1437, 0.3831, 0.0485], ["P", 0.3611, 0.118, 0.0411], ["P", 0.129, 0.8776, 0.0482], ["P", 0.3699, 0.6178, 0.044], ["P", 0.6234, 0.363, 0.0439], ["P", 0.8895, 0.1323, 0.0435], ["P", 0.6328, 0.8801, 0.0483], ["P", 0.8728, 0.6077, 0.0509], ["In", 0.0543, 0.2497, 0.9984], ["In", 0.2348, 0.9834, 0.9895], ["In", 0.0052, 0.737, 0.0129], ["In", 0.2465, 0.5022, 0.988], ["In", 0.4703, 0.2634, 0.9996], ["In", 0.7718, 0.9931, 0.0003], ["In", 0.4912, 0.7641, 0.0093], ["In", 0.755, 0.487, 0.0013], ["O", 0.3532, 0.7404, 0.8803], ["O", 0.469, 0.9118, 0.8062], ["Ti", 0.6102, 0.142, 0.5572], ["O", 0.8854, 0.1538, 0.88], ["O", 0.8803, 0.8562, 0.8726], ["Ti", 0.8402, 0.2869, 0.9079], ["Ti", 0.0653, 0.299, 0.8088], ["Ti", 0.887, 0.8177, 0.9331], ["O", 0.045, 0.8194, 0.9359], ["O", 0.6935, 0.5258, 0.8986], ["O", 0.5086, 0.6812, 0.7354], ["Ti", 0.081, 0.6487, 0.9206], ["Ti", 0.8488, 0.6673, 0.5665], ["Ti", 0.5051, 0.9951, 0.6521], ["Ti", 0.4495, 0.9264, 0.5516], ["O", 0.5297, 0.0267, 0.5945], ["O", 0.0193, 0.9794, 0.7293], ["Ti", 0.8392, 0.493, 0.8068], ["O", 0.3132, 0.3895, 0.882], ["O", 0.1777, 0.1089, 0.4887], ["Ti", 0.7468, 0.7554, 0.8554], ["O", 0.9694, 0.7621, 0.5726], ["Ti", 0.3385, 0.5918, 0.8707], ["O", 0.8424, 0.4301, 0.9478], ["O", 0.9456, 0.3834, 0.7942], ["O", 0.5096, 0.7789, 0.5605], ["Ti", 0.393, 0.6954, 0.6006], ["Ti", 0.8363, 0.0087, 0.5293], ["O", 0.7019, 0.6687, 0.6847], ["O", 0.9455, 0.2353, 0.9476], ["Ti", 0.1496, 0.0935, 0.7355], ["O", 0.1059, 0.0946, 0.9679], ["O", 0.1531, 0.362, 0.9525], ["O", 0.65, 0.2866, 0.7065], ["O", 0.8422, 0.8303, 0.7579], ["O", 0.4362, 0.3919, 0.5845], ["Ti", 0.1137, 0.8083, 0.5646], ["Ti", 0.933, 0.7066, 0.7482], ["Ti", 0.394, 0.8493, 0.9206], ["O", 0.9028, 0.9187, 0.6529], ["O", 0.307, 0.9947, 0.5634], ["Ti", 0.6743, 0.584, 0.6338], ["O", 0.4032, 0.863, 0.6221], ["Ti", 0.6018, 0.1277, 0.9198], ["O", 0.0513, 0.7141, 0.7831], ["O", 0.4807, 0.5359, 0.9021], ["Ti", 0.5751, 0.7523, 0.6891], ["O", 0.2496, 0.9251, 0.9195], ["Ti", 0.4189, 0.9642, 0.7546], ["O", 0.092, 0.2972, 0.8662], ["O", 0.6155, 0.2364, 0.6058], ["O", 0.8587, 0.5768, 0.7597], ["Ti", 0.8732, 0.4241, 0.5568], ["O", 0.5006, 0.0922, 0.7564], ["Ti", 0.1315, 0.332, 0.576], ["O", 0.6998, 0.2477, 0.9206], ["O", 0.8963, 0.3706, 0.4992], ["O", 0.6325, 0.0654, 0.9681], ["O", 0.6628, 0.2173, 0.7876], ["O", 0.3881, 0.8767, 0.4961], ["O", 0.7685, 0.9798, 0.5801], ["O", 0.8428, 0.6205, 0.8455], ["Ti", 0.5799, 0.3959, 0.5581], ["O", 0.935, 0.5606, 0.5334], ["O", 0.5452, 0.252, 0.5295], ["O", 0.6862, 0.4705, 0.8078], ["O", 0.4732, 0.8998, 0.7056], ["O", 0.3472, 0.4225, 0.487], ["O", 0.99, 0.0369, 0.5253], ["O", 0.9145, 0.6558, 0.9319], ["Ti", 0.9888, 0.0899, 0.9255], ["Ti", 0.3987, 0.6237, 0.7676], ["O", 0.2664, 0.2347, 0.7239], ["Ti", 0.2717, 0.5106, 0.5265], ["O", 0.1131, 0.7268, 0.8713], ["O", 0.1593, 0.1777, 0.5709], ["O", 0.7275, 0.762, 0.9146], ["Ti", 0.1822, 0.7349, 0.8116], ["O", 0.0476, 0.0146, 0.881], ["Ti", 0.5411, 0.2477, 0.8184], ["O", 0.1166, 0.6306, 0.9788], ["O", 0.6925, 0.0457, 0.8802], ["O", 0.9981, 0.7403, 0.6974], ["O", 0.5628, 0.4835, 0.5126], ["O", 0.8195, 0.5408, 0.6004], ["O", 0.2697, 0.0101, 0.7501], ["Ti", 0.265, 0.9347, 0.6224], ["O", 0.1759, 0.6099, 0.4996], ["O", 0.3427, 0.4998, 0.7394], ["O", 0.4267, 0.307, 0.7878], ["O", 0.6462, 0.6088, 0.9775], ["O", 0.697, 0.8888, 0.8312], ["O", 0.7335, 0.3672, 0.5565], ["O", 0.3941, 0.4051, 0.9681], ["Ti", 0.7694, 0.8872, 0.6261], ["O", 0.4782, 0.2263, 0.9331], ["O", 0.5461, 0.358, 0.862], ["O", 0.5437, 0.0195, 0.5194], ["O", 0.2217, 0.4684, 0.5816], ["Ti", 0.1541, 0.4067, 0.8996], ["O", 0.1402, 0.1249, 0.6785], ["O", 0.6131, 0.6799, 0.8551], ["O", 0.7321, 0.6909, 0.528], ["O", 0.1523, 0.3696, 0.5192], ["Ti", 0.2709, 0.2012, 0.6665], ["O", 0.5299, 0.6857, 0.6414], ["O", 0.626, 0.4459, 0.6493], ["O", 0.3778, 0.8825, 0.9798], ["O", 0.8557, 0.8302, 0.9894], ["O", 0.8744, 0.993, 0.9383], ["Ti", 0.6365, 0.1536, 0.734], ["O", 0.2443, 0.7598, 0.5914], ["O", 0.5704, 0.6716, 0.4753], ["Ti", 0.3397, 0.4269, 0.6238], ["Ti", 0.3106, 0.3581, 0.7577], ["Ti", 0.5603, 0.9701, 0.846], ["Ti", 0.8561, 0.5265, 0.9015], ["O", 0.7577, 0.0564, 0.7291], ["Ti", 0.4397, 0.3785, 0.911], ["Ti", 0.8333, 0.0054, 0.8608], ["O", 0.1778, 0.8841, 0.6661], ["O", 0.3004, 0.7413, 0.7721], ["Ti", 0.5714, 0.6491, 0.5318], ["O", 0.6408, 0.8968, 0.6587], ["O", 0.1891, 0.3733, 0.7907], ["Ti", 0.5876, 0.5161, 0.8477], ["O", 0.1463, 0.8633, 0.514], ["O", 0.3507, 0.5779, 0.6343], ["O", 0.4536, 0.5626, 0.8204], ["O", 0.3839, 0.6133, 0.547], ["O", 0.8526, 0.3979, 0.8667], ["O", 0.2307, 0.5626, 0.9166], ["O", 0.19, 0.8841, 0.83], ["Ti", 0.1353, 0.8865, 0.8827], ["O", 0.1158, 0.9463, 0.5912], ["O", 0.9838, 0.3486, 0.5858], ["O", 0.5138, 0.1231, 0.8504], ["O", 0.4992, 0.9426, 0.8978], ["O", 0.8734, 0.0324, 0.807], ["O", 0.7477, 0.1411, 0.5206], ["O", 0.6008, 0.5603, 0.581], ["O", 0.0294, 0.5101, 0.8965], ["O", 0.557, 0.1202, 0.676], ["O", 0.0784, 0.1696, 0.777], ["Ti", 0.1603, 0.0499, 0.5428], ["Ti", 0.572, 0.2963, 0.6573], ["Ti", 0.0303, 0.882, 0.6814], ["O", 0.7602, 0.7437, 0.609], ["Ti", 0.6128, 0.6477, 0.9254], ["O", 0.2152, 0.3151, 0.6323], ["O", 0.493, 0.7378, 0.9437], ["O", 0.4129, 0.3156, 0.6634], ["Ti", 0.8701, 0.9808, 0.7547], ["O", 0.2396, 0.5904, 0.8281], ["O", 0.8151, 0.9026, 0.4921], ["O", 0.3414, 0.0621, 0.6485]]}, "structure_after_r2scan": {"lattice_angstrom": [[11.81, 0.0, 0.0], [0.0, 11.81, 0.0], [0.0, 0.0, 31.832]], "sites_fractional": [["In", 0.021, 0.0098, 0.4578], ["In", 0.2355, 0.259, 0.4663], ["In", 0.0073, 0.4964, 0.4727], ["In", 0.2485, 0.7545, 0.4709], ["In", 0.4761, 0.9772, 0.4565], ["In", 0.7643, 0.2633, 0.478], ["In", 0.484, 0.4926, 0.4513], ["In", 0.7294, 0.7432, 0.4641], ["P", 0.115, 0.3772, 0.4168], ["P", 0.3693, 0.1329, 0.4198], ["P", 0.1286, 0.8672, 0.4157], ["P", 0.3587, 0.6321, 0.4151], ["P", 0.6333, 0.3637, 0.4204], ["P", 0.8717, 0.1308, 0.4217], ["P", 0.6215, 0.8736, 0.4141], ["P", 0.876, 0.6229, 0.4236], ["In", 0.9951, 0.2484, 0.3715], ["In", 0.2506, 0.0014, 0.3713], ["In", 0.9947, 0.7447, 0.3721], ["In", 0.2432, 0.4969, 0.3708], ["In", 0.5021, 0.2476, 0.372], ["In", 0.7525, 0.0032, 0.3724], ["In", 0.4956, 0.7466, 0.3703], ["In", 0.7528, 0.4992, 0.3737], ["P", 0.125, 0.125, 0.3246], ["P", 0.375, 0.375, 0.3246], ["P", 0.125, 0.625, 0.3246], ["P", 0.375, 0.875, 0.3246], ["P", 0.625, 0.125, 0.3246], ["P", 0.875, 0.375, 0.3246], ["P", 0.625, 0.625, 0.3246], ["P", 0.875, 0.875, 0.3246], ["In", 0.0, 0.0, 0.2783], ["In", 0.25, 0.25, 0.2783], ["In", 0.0, 0.5, 0.2783], ["In", 0.25, 0.75, 0.2783], ["In", 0.5, 0.0, 0.2783], ["In", 0.75, 0.25, 0.2783], ["In", 0.5, 0.5, 0.2783], ["In", 0.75, 0.75, 0.2783], ["P", 0.125, 0.375, 0.2319], ["P", 0.375, 0.125, 0.2319], ["P", 0.125, 0.875, 0.2319], ["P", 0.375, 0.625, 0.2319], ["P", 0.625, 0.375, 0.2319], ["P", 0.875, 0.125, 0.2319], ["P", 0.625, 0.875, 0.2319], ["P", 0.875, 0.625, 0.2319], ["In", 0.0, 0.25, 0.1855], ["In", 0.25, 0.0, 0.1855], ["In", 0.0, 0.75, 0.1855], ["In", 0.25, 0.5, 0.1855], ["In", 0.5, 0.25, 0.1855], ["In", 0.75, 0.0, 0.1855], ["In", 0.5, 0.75, 0.1855], ["In", 0.75, 0.5, 0.1855], ["P", 0.125, 0.125, 0.1391], ["P", 0.375, 0.375, 0.1391], ["P", 0.125, 0.625, 0.1391], ["P", 0.375, 0.875, 0.1391], ["P", 0.625, 0.125, 0.1391], ["P", 0.875, 0.375, 0.1391], ["P", 0.625, 0.625, 0.1391], ["P", 0.875, 0.875, 0.1391], ["In", 0.9984, 0.0029, 0.0924], ["In", 0.2536, 0.2468, 0.0933], ["In", 0.0047, 0.4944, 0.0945], ["In", 0.2527, 0.7478, 0.0919], ["In", 0.4971, 0.0049, 0.0906], ["In", 0.7543, 0.2443, 0.0913], ["In", 0.5021, 0.499, 0.091], ["In", 0.7506, 0.7481, 0.0932], ["P", 0.1472, 0.3909, 0.0486], ["P", 0.362, 0.1232, 0.04], ["P", 0.1291, 0.8798, 0.047], ["P", 0.3745, 0.6225, 0.0433], ["P", 0.6266, 0.3682, 0.0431], ["P", 0.8922, 0.1367, 0.0433], ["P", 0.6366, 0.8839, 0.0481], ["P", 0.8764, 0.6142, 0.0494], ["In", 0.0577, 0.2545, 0.0003], ["In", 0.2363, 0.9891, 0.9895], ["In", 0.004, 0.7439, 0.0089], ["In", 0.2507, 0.5108, 0.9883], ["In", 0.4689, 0.2752, 1.0], ["In", 0.7755, 0.9965, 0.0006], ["In", 0.4976, 0.7677, 0.0082], ["In", 0.7598, 0.4929, 0.0004], ["O", 0.3671, 0.7537, 0.8797], ["O", 0.4703, 0.9108, 0.8079], ["Ti", 0.601, 0.1218, 0.5557], ["O", 0.8841, 0.169, 0.8813], ["O", 0.8841, 0.8763, 0.8686], ["Ti", 0.844, 0.3053, 0.9118], ["Ti", 0.0694, 0.2899, 0.8127], ["Ti", 0.8879, 0.8279, 0.9273], ["O", 0.0485, 0.8326, 0.932], ["O", 0.7014, 0.5396, 0.8943], ["O", 0.4982, 0.6616, 0.7348], ["Ti", 0.0918, 0.6631, 0.9184], ["Ti", 0.838, 0.6494, 0.5651], ["Ti", 0.4941, 0.9722, 0.6507], ["Ti", 0.4393, 0.9083, 0.5498], ["O", 0.5186, 0.0056, 0.5933], ["O", 0.998, 0.9793, 0.7337], ["Ti", 0.8508, 0.4834, 0.8075], ["O", 0.323, 0.4026, 0.8812], ["O", 0.1696, 0.0919, 0.487], ["Ti", 0.7583, 0.7763, 0.8432], ["O", 0.9521, 0.7535, 0.5689], ["Ti", 0.3507, 0.6055, 0.8699], ["O", 0.8493, 0.4474, 0.9462], ["O", 0.9479, 0.3662, 0.7944], ["O", 0.4953, 0.7603, 0.56], ["Ti", 0.3771, 0.6763, 0.6004], ["Ti", 0.8306, 0.9897, 0.5293], ["O", 0.689, 0.6465, 0.6846], ["O", 0.952, 0.2482, 0.9484], ["Ti", 0.1449, 0.0867, 0.7387], ["O", 0.1027, 0.0996, 0.9687], ["O", 0.1623, 0.3754, 0.9522], ["O", 0.6397, 0.2601, 0.7054], ["O", 0.8384, 0.8156, 0.7822], ["O", 0.4343, 0.372, 0.5852], ["Ti", 0.1004, 0.7919, 0.5643], ["Ti", 0.9386, 0.7078, 0.7584], ["Ti", 0.4035, 0.8629, 0.9212], ["O", 0.893, 0.9126, 0.6512], ["O", 0.298, 0.9719, 0.5633], ["Ti", 0.666, 0.5632, 0.6332], ["O", 0.3881, 0.8391, 0.6236], ["Ti", 0.6079, 0.1464, 0.9243], ["O", 0.0732, 0.7298, 0.7828], ["O", 0.4921, 0.5519, 0.8999], ["Ti", 0.563, 0.7301, 0.6874], ["O", 0.2566, 0.937, 0.9202], ["Ti", 0.4042, 0.9317, 0.7542], ["O", 0.0969, 0.3022, 0.8696], ["O", 0.6123, 0.2201, 0.603], ["O", 0.8857, 0.5671, 0.7607], ["Ti", 0.8715, 0.4098, 0.5545], ["O", 0.4829, 0.0652, 0.7496], ["Ti", 0.128, 0.3093, 0.5747], ["O", 0.7061, 0.2666, 0.9292], ["O", 0.9027, 0.3607, 0.4968], ["O", 0.6365, 0.0722, 0.9701], ["O", 0.6457, 0.1938, 0.7864], ["O", 0.3808, 0.8632, 0.4943], ["O", 0.7569, 0.9504, 0.5782], ["O", 0.862, 0.6201, 0.8426], ["Ti", 0.5747, 0.3761, 0.5562], ["O", 0.9303, 0.5469, 0.533], ["O", 0.5383, 0.2341, 0.5274], ["O", 0.6973, 0.464, 0.8057], ["O", 0.4633, 0.8758, 0.7044], ["O", 0.3384, 0.4115, 0.4834], ["O", 0.9838, 0.0203, 0.5247], ["O", 0.9257, 0.6673, 0.9303], ["Ti", 0.9888, 0.1013, 0.9251], ["Ti", 0.3887, 0.6203, 0.7701], ["O", 0.255, 0.225, 0.7249], ["Ti", 0.2625, 0.49, 0.5245], ["O", 0.1312, 0.7427, 0.8694], ["O", 0.1553, 0.1557, 0.5698], ["O", 0.7382, 0.7644, 0.906], ["Ti", 0.2008, 0.7595, 0.8116], ["O", 0.0618, 0.0359, 0.8823], ["Ti", 0.5361, 0.2568, 0.8176], ["O", 0.1259, 0.6437, 0.9759], ["O", 0.677, 0.0887, 0.8758], ["O", 0.9666, 0.7526, 0.7051], ["O", 0.5448, 0.4673, 0.5125], ["O", 0.8104, 0.5165, 0.5976], ["O", 0.2587, 0.9923, 0.7477], ["Ti", 0.2515, 0.9147, 0.6227], ["O", 0.1663, 0.5903, 0.4982], ["O", 0.3241, 0.5006, 0.7411], ["O", 0.4311, 0.3155, 0.7826], ["O", 0.6555, 0.6187, 0.976], ["O", 0.6934, 0.9178, 0.8353], ["O", 0.7293, 0.3497, 0.5443], ["O", 0.4026, 0.4198, 0.9667], ["Ti", 0.7616, 0.865, 0.6254], ["O", 0.4805, 0.2382, 0.9334], ["O", 0.5541, 0.3651, 0.8617], ["O", 0.5343, 0.0038, 0.5181], ["O", 0.2175, 0.445, 0.5807], ["Ti", 0.1628, 0.4165, 0.8993], ["O", 0.1308, 0.1077, 0.6809], ["O", 0.6383, 0.6861, 0.8395], ["O", 0.7225, 0.677, 0.5278], ["O", 0.1547, 0.3458, 0.5186], ["Ti", 0.2624, 0.1823, 0.6675], ["O", 0.5212, 0.6618, 0.6394], ["O", 0.6189, 0.4243, 0.6481], ["O", 0.3802, 0.8842, 0.9799], ["O", 0.8594, 0.8406, 0.9843], ["O", 0.8672, 0.0032, 0.9322], ["Ti", 0.6197, 0.1266, 0.7339], ["O", 0.2279, 0.7374, 0.5915], ["O", 0.5643, 0.6562, 0.4756], ["Ti", 0.3332, 0.4059, 0.6232], ["Ti", 0.3032, 0.3549, 0.7567], ["Ti", 0.5467, 0.9937, 0.8447], ["Ti", 0.8682, 0.5439, 0.8972], ["O", 0.7398, 0.0215, 0.7344], ["Ti", 0.4492, 0.3924, 0.9102], ["Ti", 0.8195, 0.0266, 0.8631], ["O", 0.1571, 0.8701, 0.6659], ["O", 0.3203, 0.767, 0.771], ["Ti", 0.5579, 0.6293, 0.5319], ["O", 0.6295, 0.8729, 0.6559], ["O", 0.1912, 0.3679, 0.794], ["Ti", 0.6026, 0.5255, 0.8443], ["O", 0.14, 0.8454, 0.5141], ["O", 0.34, 0.5568, 0.6342], ["O", 0.4633, 0.5637, 0.8193], ["O", 0.3738, 0.5941, 0.5471], ["O", 0.8631, 0.4066, 0.8669], ["O", 0.2398, 0.5767, 0.9127], ["O", 0.2032, 0.9069, 0.8304], ["Ti", 0.1436, 0.9044, 0.8831], ["O", 0.1056, 0.9293, 0.5901], ["O", 0.9798, 0.3316, 0.5833], ["O", 0.4774, 0.1352, 0.8426], ["O", 0.4981, 0.9674, 0.8989], ["O", 0.8691, 0.0523, 0.8093], ["O", 0.7406, 0.121, 0.5216], ["O", 0.5983, 0.5391, 0.5791], ["O", 0.0404, 0.5235, 0.8945], ["O", 0.5502, 0.0974, 0.6721], ["O", 0.0859, 0.1575, 0.7842], ["Ti", 0.1529, 0.0294, 0.5404], ["Ti", 0.5647, 0.2742, 0.6561], ["Ti", 0.013, 0.8867, 0.6845], ["O", 0.7553, 0.7188, 0.6109], ["Ti", 0.6256, 0.6579, 0.9242], ["O", 0.2093, 0.2922, 0.6319], ["O", 0.5118, 0.7571, 0.9416], ["O", 0.4058, 0.2947, 0.6636], ["Ti", 0.8572, 0.969, 0.7638], ["O", 0.2627, 0.6117, 0.8221], ["O", 0.812, 0.8908, 0.4895], ["O", 0.329, 0.0416, 0.6479]]}, "definitions": "The barrier for holes is the channel's valence edge less the insulator's, and that for electrons is the insulator's conduction edge less the channel's. By our own rule, the glass's valence edge passes over one filled level for every 20 anions, which in oxides usually puts it 0.2 to 0.7 eV under the highest, and with nitrogen can put it further. Its conduction edge passes over up to as many empty levels that are spread over fewer than ten atoms.", "run_times": ["r²SCAN and HSE06 on the channel's crystal in our DFT code (8 atoms): 28 s on 16 vCPUs (AMD EPYC).", "melt, quench and vibrations of the glass with PET-MAD, 6 runs (105 atoms): 1,273 to 3,228 s each on 4 vCPUs (AMD EPYC, Intel Xeon).", "r²SCAN relaxation of the glass in our DFT code, 6 runs (105 atoms): 143 to 1,404 s each on 16 vCPUs (AMD EPYC, Intel Xeon).", "levels of the glass in our DFT code, once with HSE06 and twice with dielectric-dependent PBE0, 6 runs (105 atoms): 282 to 732 s each on 16 vCPUs (AMD EPYC).", "melt and quench of the insulator on the channel with PET-MAD, 10 runs (244 atoms): 1,035 to 1,483 s each on 16 vCPUs (AMD EPYC).", "r²SCAN relaxation of the stack in our DFT code, 10 runs (244 atoms): 251 to 513 s each on 16 vCPUs (AMD EPYC, Intel Xeon)."]}